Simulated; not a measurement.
{"formula": "SrIn4", "space_group": "Cmcm", "property": "electric field gradients and quadrupole couplings", "method": {"name": "r²SCAN", "program": "dft", "known_error": "In our tests on 74 crystals, 83 quadrupole couplings of various elements lay typically 10% from the measured ones, and within 25% four times in five, though small ones can be far off."}, "notes": ["The gradients are for atoms at rest. Vzz is the tensor's principal value of largest size. A coupling is the size of eQVzz/h, for the isotope's tabulated quadrupole moment Q (Stone, IAEA, INDC(NDS)-0833, 2021). A site's number counts its element's sites in the structure's order.", "Spin–orbit coupling is left out, which can move the gradients at and beside In. In our tests it moved some heavy elements' by next to nothing, and Bi's in Bi₂Se₃ by over half."], "caution": "Some of these results are doubtful; see the notes after them.", "values": {"sites": {"Sr": {"Vzz_1e21_V_per_m2": 1.16, "asymmetry": 0.1, "isotope": "87Sr", "quadrupole_coupling_size_MHz": 8.54, "highest_NQR_line_MHz": 1.42}, "In1": {"Vzz_1e21_V_per_m2": 6.09, "asymmetry": 0.98, "isotope": "115In", "quadrupole_coupling_size_MHz": 114, "highest_NQR_line_MHz": 17.4}, "In2": {"Vzz_1e21_V_per_m2": -0.84, "asymmetry": 0.5, "Vzz_axis": "along a", "isotope": "115In", "quadrupole_coupling_size_MHz": 15.6, "highest_NQR_line_MHz": 2.55}, "In3": {"Vzz_1e21_V_per_m2": -6.64, "asymmetry": 0.2, "Vzz_axis": "at 21° to its shortest bond (to In)", "isotope": "115In", "quadrupole_coupling_size_MHz": 124, "highest_NQR_line_MHz": 20.6}}}, "structure": {"cell": {"a": 4.509, "b": 16.634, "c": 7.584}, "sites": [["Sr", "4c", 0, 0.3851, 0.25], ["In", "4a", 0, 0, 0], ["In", "4c", 0, 0.5908, 0.25], ["In", "8f", 0, 0.1927, 0.0537]], "relaxed_in": "r²SCAN", "starting_structure": "a calculated one from the Alexandria database"}, "ground_state": {"method": "r²SCAN", "program": "dft", "energy_above_hull_meV_per_atom": 77, "magnetic_order": "none"}, "notes_on_the_results": {"notes": ["At In2, a coarser mesh of k-points changes the gradient by 21%.", "By Löwdin's projections, In1's p orbital along the axis of Vzz holds 0.54 electrons, and the two across it 0.67 each on average; In2's p orbital along the axis of Vzz holds 0.58 electrons, and the two across it 0.60 each on average; In3's p orbital along the axis of Vzz holds 0.73 electrons, and the two across it 0.63 each on average. These counts move charge from anions to cations, so they compare only between sites with like neighbours, and to about 0.03 electron. In our tests an imbalance of under 0.2 electron followed the gradient poorly.", "At Sr, a coarser mesh of k-points may change the gradient by up to a quarter, or by 0.04 × 10²¹ V/m² where it is small.", "Where the asymmetry is near 1, Vzz's sign and axis say little.", "The remaining notes are on the crystal's structure and ground state.", "The crystal lies 77 meV per atom above another structure of this formula, one from the Materials Project in space group I4/mmm."]}, "run_times": {"this_property": ["r²SCAN single point with electric field gradients, 2 runs (10 atoms): 20 s (756 k-points) and 24 s (1,440 k-points) on 16 vCPUs (Intel Xeon).", "r²SCAN single point (10 atoms, 360 k-points): 53 s on 4 vCPUs (Intel Xeon).", "Together these used 15 vCPU-minutes."]}}